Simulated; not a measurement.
{"series": "Exchange of I in MoI4 with a co-reactant, in the gas", "what_changes": "the co-reactant", "about": "These values are gathered from the members' own records, and the series may have further members that aren't given here. A pair of members is compared in the methods that have both. The methods disagree on it if two put it in opposite orders, each by more than any stated margin, and it's otherwise too close to tell if one is within that margin. Signs are counted likewise. A percentage is null where the mean size is within the margin. Agreement between methods doesn't show that they're right.", "quantities": [{"quantity": "the reaction's enthalpy at 298 K, in kJ/mol", "methods_and_checks": ["Single points, in Gaussian bases, on PBE0-D3(BJ) structures, with shared vibrational and spin–orbit terms. CCSD(T) is in a triple-zeta basis, with MP2's correction to quadruple zeta. A member may never have been made. The check that follows covers only the members that are marked as within it. On 30 measured exchange enthalpies (nearly all the mean, per ligand, of replacing all of a centre's halides, methyls or hydrides with HF or water), ωB97M-V is off by a mean of 5 kJ/mol (11%), and passes the marks that were set beforehand."], "members": [{"member": "H2, which leaves H on the centre and gives H–I", "ωB97M-V": 107.6, "PBE0-D3(BJ)": 122.7, "r²SCAN-D4": 129.8, "ωB97M(2)": 133.3, "CCSD(T)": 119.8}, {"member": "SiH4, which leaves H on the centre and gives SiH3–I", "ωB97M-V": 46.7, "PBE0-D3(BJ)": 58.0, "r²SCAN-D4": 63.7, "ωB97M(2)": 71.1, "CCSD(T)": 58.5}, {"member": "NH3, which leaves NH2 on the centre and gives H–I", "ωB97M-V": 48.5, "PBE0-D3(BJ)": 63.9, "r²SCAN-D4": 64.6, "ωB97M(2)": 69.4, "CCSD(T)": 61.5}], "agreement": {"margin": 4.0, "all methods": {"on_each_member's_sign": {"agree": 3, "disagree": 0}, "on_each_pair's_order": {"agree": 2, "disagree": 0, "too_close_to_tell": 1}}, "PBE0-D3(BJ) against ωB97M-V": {"on_each_member's_sign": {"agree": 3, "disagree": 0}, "on_each_pair's_order": {"agree": 2, "disagree": 0, "too_close_to_tell": 1}, "mean_difference": 13.9, "mean_absolute_difference_as_percent_of_the_mean_size": 20.6, "mean_absolute_difference_in_changes_between_members_as_percent_of_their_mean_size": 6.7}, "r²SCAN-D4 against ωB97M-V": {"on_each_member's_sign": {"agree": 3, "disagree": 0}, "on_each_pair's_order": {"agree": 2, "disagree": 0, "too_close_to_tell": 1}, "mean_difference": 18.4, "mean_absolute_difference_as_percent_of_the_mean_size": 27.3, "mean_absolute_difference_in_changes_between_members_as_percent_of_their_mean_size": 10.0}, "ωB97M(2) against ωB97M-V": {"on_each_member's_sign": {"agree": 3, "disagree": 0}, "on_each_pair's_order": {"agree": 2, "disagree": 0, "too_close_to_tell": 1}, "mean_difference": 23.7, "mean_absolute_difference_as_percent_of_the_mean_size": 35.0, "mean_absolute_difference_in_changes_between_members_as_percent_of_their_mean_size": 7.9}, "CCSD(T) against ωB97M-V": {"on_each_member's_sign": {"agree": 3, "disagree": 0}, "on_each_pair's_order": {"agree": 2, "disagree": 0, "too_close_to_tell": 1}, "mean_difference": 12.3, "mean_absolute_difference_as_percent_of_the_mean_size": 18.2, "mean_absolute_difference_in_changes_between_members_as_percent_of_their_mean_size": 2.0}}}, {"quantity": "the saddle point's enthalpy over the separate reactants at 298 K, in kJ/mol", "methods_and_checks": ["Single points, in Gaussian bases, on PBE0-D3(BJ) structures, with shared vibrational and spin–orbit terms. CCSD(T) is in a triple-zeta basis, with MP2's correction to quadruple zeta. A member may never have been made. The check that follows covers only the members that are marked as within it. A check on 9 measured activation energies (of β-hydride elimination from alkyls of B, Al and Ga, and of the decay of SiH4, Si2H6 and GeH4) missed its marks, as only 5 gave a saddle in PBE0. With ωB97M-V added for such saddles, 9 of the same cases give one, and ωB97M-V is off by a mean of 10 kJ/mol (6.3%), and most on Si2H6, whose saddle lies under its products. Its changes between like molecules are 83% off, and too few are clear for a verdict. Any complex of the two reactants isn't calculated here. Where a Lewis acid meets a base such as NH3 or H2O, the barrier from their complex can be higher by 100 kJ/mol or more."], "members": [{"member": "H2, which leaves H on the centre and gives H–I", "note": "Oxidative addition followed by reductive elimination, a common path on a centre with d electrons to spare, wasn't searched.", "ωB97M-V": 116.9, "PBE0-D3(BJ)": 116.4, "r²SCAN-D4": 125.3, "ωB97M(2)": 136.1, "CCSD(T)": 125.2}, {"member": "SiH4, which leaves H on the centre and gives SiH3–I", "note": "Oxidative addition followed by reductive elimination, a common path on a centre with d electrons to spare, wasn't searched.", "ωB97M-V": 85.1, "PBE0-D3(BJ)": 71.3, "r²SCAN-D4": 91.9, "ωB97M(2)": 89.0, "CCSD(T)": 86.3}, {"member": "NH3, which leaves NH2 on the centre and gives H–I", "ωB97M-V": 74.8, "PBE0-D3(BJ)": 62.1, "r²SCAN-D4": 58.7, "ωB97M(2)": 86.1, "CCSD(T)": 77.4}], "agreement": {"margin": 4.0, "all methods": {"on_each_member's_sign": {"agree": 3, "disagree": 0}, "on_each_pair's_order": {"agree": 2, "disagree": 0, "too_close_to_tell": 1}}, "PBE0-D3(BJ) against ωB97M-V": {"on_each_member's_sign": {"agree": 3, "disagree": 0}, "on_each_pair's_order": {"agree": 3, "disagree": 0}, "mean_difference": -9.0, "mean_absolute_difference_as_percent_of_the_mean_size": 9.8, "mean_absolute_difference_in_changes_between_members_as_percent_of_their_mean_size": 31.6}, "r²SCAN-D4 against ωB97M-V": {"on_each_member's_sign": {"agree": 3, "disagree": 0}, "on_each_pair's_order": {"agree": 3, "disagree": 0}, "mean_difference": -0.3, "mean_absolute_difference_as_percent_of_the_mean_size": 11.3, "mean_absolute_difference_in_changes_between_members_as_percent_of_their_mean_size": 58.2}, "ωB97M(2) against ωB97M-V": {"on_each_member's_sign": {"agree": 3, "disagree": 0}, "on_each_pair's_order": {"agree": 2, "disagree": 0, "too_close_to_tell": 1}, "mean_difference": 11.5, "mean_absolute_difference_as_percent_of_the_mean_size": 12.4, "mean_absolute_difference_in_changes_between_members_as_percent_of_their_mean_size": 36.3}, "CCSD(T) against ωB97M-V": {"on_each_member's_sign": {"agree": 3, "disagree": 0}, "on_each_pair's_order": {"agree": 3, "disagree": 0}, "mean_difference": 4.03, "mean_absolute_difference_as_percent_of_the_mean_size": 4.4, "mean_absolute_difference_in_changes_between_members_as_percent_of_their_mean_size": 16.9}}}]}